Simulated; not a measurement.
{"formula": "Pb4Bi2Te7", "space_group": "R-3m", "property": "electric field gradients and quadrupole couplings", "method": {"name": "r²SCAN+rVV10", "program": "dft", "known_error": "In our tests on 74 crystals, 83 quadrupole couplings of various elements lay typically 10% from the measured ones, and within 25% four times in five, though small ones can be far off."}, "notes": ["The gradients are for atoms at rest. Vzz is the tensor's principal value of largest size. A coupling is the size of eQVzz/h, for the isotope's tabulated quadrupole moment Q (Stone, IAEA, INDC(NDS)-0833, 2021, and for Bi arXiv:2503.19488). A site's number counts its element's sites in the structure's order. The gradients are calculated with harder PAW data than usual, which can change the gradients at elements other than Bi by about a tenth.", "Spin–orbit coupling is left out, which can move the gradients at and beside Pb, Bi and Te. In our tests it moved some heavy elements' by next to nothing, and Bi's in Bi₂Se₃ by over half.", "The remaining notes are on the crystal's structure and ground state.", "Without spin–orbit coupling, the gap in r²SCAN+rVV10 of a compound of Pb, Bi or Po can be far wider than the real one, as it is in PbTe and Bi₂Te₃.", "With spin–orbit coupling a gap in r²SCAN+rVV10 is usually too narrow, so it needn't be nearer the real one than the gap without."], "values": {"sites": {"Pb1": {"Vzz_1e21_V_per_m2": -0.33, "asymmetry": 0.0}, "Pb2": {"Vzz_1e21_V_per_m2": -0.22, "asymmetry": 0.0}, "Bi": {"Vzz_1e21_V_per_m2": -0.27, "asymmetry": 0.0, "Vzz_axis": "along c", "isotope": "209Bi", "quadrupole_coupling_size_MHz": 2.75, "highest_NQR_line_MHz": 0.459}, "Te1": {"Vzz_1e21_V_per_m2": 3.08, "asymmetry": 0.0}, "Te2": {"Vzz_1e21_V_per_m2": -10.0, "asymmetry": 0.0}, "Te3": {"Vzz_1e21_V_per_m2": 4.92, "asymmetry": 0.0}, "Te4": {"Vzz_1e21_V_per_m2": 3.3, "asymmetry": 0.0}}}, "structure": {"cell": {"a": 4.51, "c": 76.438}, "sites": [["Pb", "6c", 0, 0, 0.0751], ["Pb", "6c", 0, 0, 0.3083], ["Bi", "6c", 0, 0, 0.4595], ["Te", "3a", 0, 0, 0], ["Te", "6c", 0, 0, 0.1476], ["Te", "6c", 0, 0, 0.2333], ["Te", "6c", 0, 0, 0.3833]], "relaxed_in": "r²SCAN+rVV10", "starting_structure": "a calculated one, made by putting other elements into a structure from the Materials Project or the Crystallography Open Database and relaxing it with the learned potential PET-OMat"}, "ground_state": {"method": "r²SCAN+rVV10", "program": "dft", "energy_above_hull_meV_per_atom": 6, "magnetic_order": "none"}, "notes_on_the_results": {"notes": ["By Löwdin's projections, Bi's p orbital along the axis of Vzz holds 0.86 electrons, and the two across it 0.86 each on average. These counts move charge from anions to cations, so they compare only between sites with like neighbours, and to about 0.03 electron. In our tests an imbalance of under 0.2 electron followed the gradient poorly."]}, "run_times": {"this_property": ["r²SCAN+rVV10 single point with electric field gradients (13 atoms, 100 k-points, 800 eV cutoff): 2.1 min on 4 vCPUs (Intel Xeon).", "r²SCAN+rVV10 single point (13 atoms, 100 k-points): 83 s on 4 vCPUs (Intel Xeon).", "Together these used 14 vCPU-minutes."]}}